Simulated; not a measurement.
{"film": "amorphous InGaZnO₄", "defect": "an oxygen vacancy", "method": "Plane-wave PAW DFT in VASP 6.6.1, with the potentials In_d, Ga_d_GW, Zn, O and H, at 450 eV, in a periodic amorphous cell of about 72 metal atoms, made self-consistent at the one k-point (¼, ¼, ¼). Each run begins with a rough one in PBEsol, which in a charged cell gives a BRMIX warning, as it starts from neutral atoms. Every run is a single point at a structure that r²SCAN relaxed in our DFT code, in a cell that a learned potential had quenched. A defect's structure is a minimum from a search about one site. It needn't be the lowest there, nor its charge the stable one. The cell has one defect for about 100 O, and a uniform background cancels any charge. Its O are matched to the perfect film's by the least movement, which also names any vacant site, and a distance from the defect is from the nearest of that site and its H. r²SCAN and LAK are meta-GGAs, and HSE06 is a screened hybrid. A shift is a core electron's binding energy, as XPS sees it, less its element's mean in the perfect cell. An initial-state shift has no hole, and is that of the depth of r²SCAN's 1s level, for the metals too. A shift with the hole comes from the cost in total energy of taking an electron from one atom's O 1s, In 3d, Ga 2p or Zn 2p shell and out of the cell, while the valence electrons relax, without spin, and the atoms and the other core electrons are held. That cost less the 1s level's depth is set against its mean over eight O, or two atoms of that metal, drawn at random from the perfect cell, and the difference is added to the initial-state shift. A defect's cell is aligned with the perfect one on the levels of the half of the atoms that lie furthest from the defect. The atoms described are any hydroxyl's O, the nearest metal to any H on metal and, where electrons are trapped, the nearby metal or pair of metals whose spheres gain most s electrons in r²SCAN. Beside an H, those must also match the metals that hold the electrons in our DFT code. If that leaves no O or no metal, the most changed one is added, which is that within 4 Å whose 1s level the defect moves most, up or down. In, Ga and Zn count as bonded to O within 2.65, 2.35 and 2.5 Å, and to H within 2.45, 2.2 and 2.25, and H to O within 1.3.", "film's_making": "The film is modelled by 8 cubic, periodic and stoichiometric cells of 168 atoms, with no surface and no hydrogen of their own. A learned potential cooled each from a melt, at 10 K/ps from 1,900 to 700 K, at no pressure. r²SCAN relaxed the cells to zero pressure, though a cube keeps a shear stress of about 1 GPa, and aged them: it put a vacancy (neutral, and +2) or a proton at each O, or a hydride beside each metal atom, relaxed, undid that and relaxed again, and kept any form that was over 0.04 eV lower with no O–O or metal–metal bond. A wider search can still find lower ones. A sputtered or ALD film isn't made so, and its structure may differ.", "known_errors": "An initial-state shift can have the wrong sign beside a defect: in our first 450 or so defects, r²SCAN's hole added 0.4 to 1.0 eV at a hydroxyl, and took 0.3 to 1.0 eV from a metal with trapped electrons, 0.2 ± 0.1 from a hydride's metal and 0.1 ± 0.2 from an O beside a vacancy. Beside a charged defect that was alone, with no free carriers, the shifts would be roughly 0.2 eV higher for each positive charge and lower for each negative one, which can be 100% of them, and that isn't added. The few drawn atoms leave the zero of the shifts with a hole unsure by about 0.04 eV, or 8% of a shift of 0.5 eV. In five defects' cells, a cutoff of 600 eV or four k-points moved r²SCAN's shifts by at most 0.01 eV, or 2% of their mean size. Between gases, such shifts were within about 5% of those of PySCF with all electrons, though each metal had only two or three gases. No larger cell was tried, and no second code has repeated a film.", "lab_check": "Against hydroxyls' measured O 1s shifts in eight crystalline hydroxides and oxyhydroxides, r²SCAN's were 14% (0.16 eV) off on average, mostly too small, which passes our bar of 25%. LAK's and HSE06's were 12% off. In amorphous InGaZnO₄, ZnGa₂O₄ and ZnAl₂O₄, seven separations of O 1s from a metal's line, less the same in that metal's own oxide, were 92% (0.23 eV) off in r²SCAN, which misses that bar, though the sources themselves scatter by 0.1 to 0.3 eV. The shifts of metal–metal bonds in GaSe and InSe had the right sign and were 33% too small, but are too few for a test. No shift at a vacancy or a hydride was checked.", "series": "XPS shifts: oxygen vacancies in amorphous InGaZnO₄", "cell": {"name": "cell 5, site 96", "atoms_with_no_defect": "In24 Ga24 Zn24 O96", "side_Å": 12.84, "film's_density_g/cm³": 5.84}, "charge": "+2", "metals_about_the_vacant_site_in_the_perfect_film": "In2Zn", "atoms_within_4_Å_of_the_defect_or_described_below,_by_their_numbers_in_this_cell,_xyz_in_Å": "the vacant site: 0.00 0.00 0.00; O 144: -1.18 -0.49 0.18; In 18: -0.75 0.01 2.10; Ga 43: -2.25 0.91 -0.31; Zn 51: -1.28 -2.27 -0.54; O 156: -1.22 1.74 -1.67; O 108: 2.55 -0.85 0.41; Ga 40: 0.00 0.92 -2.82; In 3: 2.81 0.90 -0.55; O 160: 1.09 0.80 2.72; O 157: -2.03 1.86 1.31; O 115: 1.73 1.26 -2.26; O 133: -0.55 -0.82 -3.12; O 128: 0.29 -3.09 -1.12; In 2: 2.20 -2.76 -0.36; O 111: -0.51 -1.87 3.05; O 158: 0.60 3.45 1.11; O 104: -2.83 -1.92 -1.78; Ga 46: 1.01 2.64 2.72; Zn 48: -1.33 3.63 0.87; O 110: 3.12 2.37 0.80", "atoms": [{"line": "O 1s of atom 133", "is": "the most changed O within 4 Å", "neighbours_(and_how_many_O_each_metal_has)": "Ga at 1.85 Å (4 O), Ga at 1.89 Å (4 O), Zn at 1.93 Å (4 O)", "from_the_defect_Å": 3.27, "in_the_perfect_film": "Ga at 1.88 Å (4 O), Zn at 1.95 Å (4 O), Ga at 1.98 Å (4 O), Zn at 2.26 Å (5 O)", "moved_from_there_Å": 0.28, "initial-state_shift_in_r²SCAN_eV": -0.03, "of_which_the_change_from_the_perfect_film_eV": -0.61, "shift_with_the_hole_eV": {"r²SCAN": 0.15, "LAK": 0.13, "HSE06": 0.14}}, {"line": "Ga 2p of atom 43", "is": "the most changed metal within 4 Å", "neighbours": "O at 1.81, 1.83, 1.89 and 1.89 Å; nearest metal In at 2.98 Å", "from_the_defect_Å": 2.45, "in_the_perfect_film": "O at 1.86, 1.86, 1.87 and 1.90 Å; nearest metal In at 2.90 Å", "moved_from_there_Å": 0.09, "initial-state_shift_in_r²SCAN_eV": -0.11, "of_which_the_change_from_the_perfect_film_eV": -0.49, "shift_with_the_hole_eV": {"r²SCAN": -0.05, "LAK": -0.06, "HSE06": -0.06}}], "other_atoms_within_4_Å": {"columns": "the atom (and its neighbours), its distance from the defect in Å, its initial-state shift in r²SCAN, and the change in that from the perfect film, in eV", "rows": ["O 144 (InGaZn, was InGa2Zn) 1.29 -0.04 -0.41", "In 18 (5 O, was 6 O) 2.23 -0.06 -0.08", "Zn 51 (4 O, was 5 O) 2.67 -0.58 -0.31", "O 156 (Ga3) 2.70 0.33 -0.13", "O 108 (In2Ga) 2.71 0.39 0.28", "Ga 40 (4 O) 2.96 -0.10 -0.24", "In 3 (4 O) 3.01 0.55 0.46", "O 160 (In2Ga) 3.04 0.33 -0.24", "O 157 (In2GaZn) 3.05 0.06 -0.11", "O 115 (In2Ga) 3.11 0.38 0.13", "O 128 (In2Zn) 3.30 -0.53 0.11", "In 2 (6 O, was 5 O) 3.55 -0.40 0.00", "O 111 (In2Ga) 3.61 -0.30 -0.15", "O 158 (Ga2Zn) 3.67 0.20 -0.27", "O 104 (Ga2Zn) 3.86 -0.54 -0.12", "Ga 46 (4 O) 3.92 -0.03 -0.35", "Zn 48 (4 O) 3.97 0.09 0.04", "O 110 (In2Ga) 4.00 -0.13 -0.30"]}, "initial-state_shifts_in_r²SCAN_of_the_cell's_95_O": {"mean_change_from_the_perfect_film_of_the_12_within_4_Å_eV": -0.15, "greatest_eV": {"here": 0.84, "at_the_same_sites_in_the_perfect_film": 0.68}, "number_over_+0.8_eV": {"here": 2, "at_the_same_sites_in_the_perfect_film": 0}}, "rough_addition_to_the_shifts_beside_the_defect_if_it_were_alone,_with_no_background_or_free_carriers,_as_a_point_charge_in_the_film's_calculated_static_permittivity_eV": 0.4, "mean_seconds_for_one_hole_on_16_vCPUs,_with_the_last_two_starting_from_r²SCAN's_orbitals": {"the start in PBEsol": 196, "r²SCAN": 358, "LAK": 402, "HSE06": 2396}, "run_times": ["r²SCAN ground state, with core levels and field gradients, in VASP, 2 runs (167 to 168 atoms): 437 to 502 s each on 16 vCPUs (AMD EPYC, Intel Xeon).", "single points with a core hole in r²SCAN, then LAK, then HSE06, in VASP, 2 runs (167 atoms): 3,194 to 3,513 s each on 16 vCPUs (AMD EPYC).", "LAK ground state, with core levels and field gradients, in VASP (167 atoms): 718 s on 16 vCPUs (Intel Xeon).", "HSE06 ground state, with core levels and field gradients, in VASP (167 atoms): 2,467 s on 16 vCPUs (AMD EPYC)."]}